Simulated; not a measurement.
{"material": "amorphous Sn₄₁Zn₄₀In₁₉ oxide", "family": "amorphous oxide semiconductors", "design": {"base": "Sn", "second": "Zn", "second_percent": 40, "third": "In", "third_percent": 19, "fourth": null, "fourth_percent": 0}, "nominal_atomic_percent": {"In": 7.58, "O": 60.08, "Sn": 16.37, "Zn": 15.97}, "method": "The learned potential PET-MAD-S 1.6 cooled 6 melts of about 100 atoms (starting temperature 3300 to 3600 K) at 76 to 220 K/ps, with its pressure corrected to DFT's, to 45% of their starting temperature, and then to 300 K in a few ps. r²SCAN+rVV10 then relaxed each glass's atoms and volume at 0 K. Springs kept the hot anions from pairing. So fast a quench leaves more disorder than a real glass has, and the composition may really crystallise or unmix. VASP then calculated the cells in r²SCAN+rVV10 at one k-point, without spin. A cell counts as relaxed if no force is over 0.15 eV/Å. A learned potential proposes how the ions follow a strain or a field, and directions in which it slides are pinned. That can leave one cell's modulus a fifth too high. The moduli are Voigt's averages, an upper bound. Neighbours are counted within 1.32 times the cation's usual distance to its three nearest anions, and their means are over the cations. The mean bond length averages each kind of bond's median. The formation energy is from the elements' crystals and molecules, whose runs had their own cutoff and k-meshes, with no correction. The electrons' responses are plain r²SCAN's. ε∞ is from our DFT code, by perturbation theory on a 3×3×3 mesh, with the cells as VASP had relaxed them. The ions' part of κ is VASP's, with Born charges from a finite field at one k-point. The spectrum is VASP's, of independent electrons on a 3×3×3 mesh, with the empty bands raised by HSE06's shift. Tauc's line is fitted where α is 30,000 to 200,000 per cm, and no gap is given where it ends well below the cells' lowest transitions. The index is at 633 nm, from our DFT code's ε∞, with that spectrum's dispersion.", "check_against_measurements": {"summary": "Against measurements on dense films and bulk glasses of oxides and oxynitrides, this method's mean error, and its root-mean-square error in a change, were: density 1% low and 5% (45 cases); Young's modulus 18% low and 21% (29 cases); index 1% high and 3% (34 cases); dielectric constant κ 3% low and 37% (76 cases); Tauc gap 13% low and 23% (31 cases, and 1 with no value). Over amorphous materials of all sorts, they were 1% high and 2% for 50 bond lengths, and 1% high and 13% for 53 coordination numbers. No formation energy or thermal conductivity was compared. Those cases had ε∞ from VASP's finite field at one k-point, so the index and κ with our DFT code's ε∞ haven't been compared with measurements.", "properties": {"density": {"bar": "met", "least_change_taken_as_resolved": "12%"}, "Young's modulus": {"bar": "missed, with an error in a change of 21% (23% among films), against a bar of 11% and 64% for predicting no change", "least_change_taken_as_resolved": "26%"}, "refractive index": {"bar": "missed, with an error in a change of 4.1% among films, against a bar of 3.5% and 19% for predicting no change", "least_change_taken_as_resolved": "7%"}, "dielectric constant κ": {"bar": "missed, with an error in a change of 37% (45% among films), against a bar of 15% and 90% for predicting no change", "least_change_taken_as_resolved": "57%"}, "mean bond length": {"bar": "missed, with an error in a change of 2.7% among films, against a bar of 2% and 22% for predicting no change", "least_change_taken_as_resolved": "4%"}, "mean coordination number": {"bar": "missed, with an error in a change of 13% (15% among films), against a bar of 10% and 69% for predicting no change", "least_change_taken_as_resolved": "17%"}}}, "density_g_per_cm3": {"mean": 6.447, "standard_error": 0.029, "cells": 6}, "youngs_modulus_gpa": {"mean": 117.3, "standard_error": 3.746, "cells": 6}, "refractive_index": {"mean": 2.143, "standard_error": 0.003, "cells": 4}, "static_dielectric_constant": {"mean": 15.127, "standard_error": 0.303, "cells": 4}, "mean_coordination": {"mean": 5.325, "standard_error": 0.028, "cells": 6}, "mean_bond_length_angstrom": {"mean": 2.071, "standard_error": 0.005, "cells": 6}, "formation_energy_ev_per_atom": {"mean": -1.709, "standard_error": 0.006, "cells": 6}, "reuss_lower_bound_on_youngs_modulus_gpa": 106.592, "neighbours": {"In": {"O": {"number": 5.783, "median_distance_angstrom": 2.167}}, "O": {"In": {"number": 0.737, "median_distance_angstrom": 2.167}, "Sn": {"number": 1.571, "median_distance_angstrom": 2.064}, "Zn": {"number": 1.233, "median_distance_angstrom": 2.022}}, "Sn": {"O": {"number": 5.786, "median_distance_angstrom": 2.064}}, "Zn": {"O": {"number": 4.635, "median_distance_angstrom": 2.022}}}, "notes_on_the_results": {"remarks": ["1 of the 6 melts showed Bragg peaks at first, and ended amorphous only when cooled again, faster.", "HSE06's highest filled and lowest empty levels at Γ, which may be a defect's, lie 2.34, 2.09, 2.07, 2.33 eV apart in the cells. It puts the six levels on each side of the gap 1.18 eV further apart, on average, than r²SCAN does.", "No Tauc gap is given, since the fitted line ends below the cells' lowest transitions.", "The cells' own indices are 2.138, 2.153, 2.139, 2.141, and those cells' mean density is 6.404 g/cm³."]}, "run_times": ["r²SCAN response to a field in our DFT code, 4 runs (98 to 103 atoms): 27 to 32 s each on one H100."]}